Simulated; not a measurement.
{"formula": "Ti3PdIn2", "space_group": "P4/mmm", "property": "magnetic ground state among collinear orders", "method": {"name": "r²SCAN", "program": "dft", "known_error": "On metals with no moment on V to Ni or in an f shell in our tests, it told rightly whether a magnet has a net moment or is an antiferromagnet in 4 of 7, gave moments to 7 of 18 that have no magnetic order, and made weak magnets' moments several times too large. Its competing phases and elements may have used any of our builds. Put on one zero, their energies agreed within 0.13 meV per atom in nine of ten, but about one magnetic run in fifty ended in another state."}, "notes": ["The moments are spins alone, and a site's is that within a sphere whose radius is about 0.4 of its atom's shortest bond.", "A label such as Ti1 counts that element's sites, in the structure's order.", "r²SCAN can give a metal moments that are too large, or that the real one lacks, and can choose the wrong order."], "caution": "Some of these results are doubtful; see the notes after them.", "values": {"magnetic_order": "antiferromagnetic", "kind_of_order_is_decided_in_this_method": true, "net_moment_μB_per_formula_unit": 0.0, "site_moments_μB": {"Ti1": [1.1, -1.1], "Ti2": [0.85, -0.85]}, "list_of_orders": [{"order": "the ground state's order (spins opposed in none of the Ti1–Ti1 pairs at 2.93 Å, all of the Ti2–Ti2 pairs at 3.71 Å and all of the Ti1–Ti2 pairs at 4.45 Å)", "energy_meV_per_magnetic_atom": -5.8}, {"order": "spins opposed in none of the Ti1–Ti1 pairs at 2.93 Å, none of the Ti2–Ti2 pairs at 3.71 Å and all of the Ti1–Ti2 pairs at 4.45 Å", "energy_meV_per_magnetic_atom": 0}, {"order": "spins opposed in none of the Ti1–Ti1 pairs at 2.93 Å, all of the Ti2–Ti2 pairs at 3.71 Å and half of the Ti1–Ti2 pairs at 4.45 Å", "energy_meV_per_magnetic_atom": 2.2}, {"order": "spins opposed in all of the Ti1–Ti1 pairs at 2.93 Å (0.5 μB on only 1/3 of the Ti)", "energy_meV_per_magnetic_atom": 56}]}, "structure": {"cell": {"a": 2.945, "c": 12.474}, "sites": [["Ti", "1a", 0, 0, 0], ["Ti", "2g", 0, 0, 0.3539], ["Pd", "1d", 0.5, 0.5, 0.5], ["In", "2h", 0.5, 0.5, 0.1764]], "relaxed_in": "r²SCAN", "starting_structure": "a calculated one from the Alexandria database"}, "ground_state": {"method": "r²SCAN", "program": "dft", "energy_above_hull_meV_per_atom": 19}, "notes_on_the_results": {"notes": ["By their coarse meshes of k-points, the list's energies can be several meV off.", "Spins are parallel out to 2.95 Å, and opposed in all of the Ti2–Ti2 pairs at 3.65 Å and in none of the Ti1–Ti1 pairs at 4.17 Å. The spins form alternating (001) layers, 3.6 to 4.4 Å apart.", "This is the lowest state found from 14 collinear starts. The list's distances and energies, per Ti, are from rougher runs with fewer k-points, on the structure relaxed from parallel spins. With the two compared states relaxed and with the full k-points, this state lies 12.5 meV per Ti below the state that parallel spins led to. Some spins of a parallel start turned over by themselves, so there is no relaxed parallel state to compare with. The list leaves out further states, from +7.8 up."]}}